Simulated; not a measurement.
{"formula": "Zn2GaPN4", "space_group": "I-4", "property": "phonon spectrum", "method": {"name": "harmonic phonons by finite displacements in r²SCAN", "program": "The DFT code for the forces and phonopy 4.13 for the interpolation, with our own scripts for the force constants and sums", "known_error": "In our tests of r²SCAN on insulators without moments, the highest optical frequency at Γ, without any longitudinal shift, was typically 1.3% from the measured one (91 crystals) and the entropy at 298 K 1.2% (62), with nine in ten within about 6 and 4%, but one soft polar mode was 30% too low."}, "notes": ["The force constants are from frozen waves at 10 distinct wavevectors, on a superlattice that is at least 12 Å across.", "The LO–TO splitting is from Born charges and ε∞ found by perturbation theory with r²SCAN.", "The optical frequencies at Γ are without the shift of the longitudinal modes.", "The sums over the modes are given whether or not the crystal survives to each temperature, and leave out anharmonicity and thermal expansion.", "An instability between the calculated wavevectors could be missed, as could a weak one to a uniform strain.", "The Debye temperature is that of a Debye spectrum with the same mean frequency, and can lie far from the usual one, which rests on the sound waves.", "The dispersion's lines are in the reciprocal axes of the conventional cell, and run from Γ up to the wave that doubles the primitive cell. A point with * is interpolated, which is least sure for the lowest branches, and can make a real mode imaginary. At ζ = 0 the longitudinal modes have their shift for that direction.", "Wavevectors q are in the reciprocal axes of the conventional cell.", "The remaining notes are on the crystal's structure and ground state.", "The gap in r²SCAN is typically 20 to 30% too narrow, by our tests."], "caution": "The crystal's structure or ground state is in some doubt; see the notes after the results.", "values": {"has_imaginary_modes": false, "highest_frequency_cm-1": 971, "optical_frequencies_at_gamma_cm-1": [175, 175, 183, 196, 235, 235, 354, 354, 393, 501, 501, 584, 607, 617, 651, 651, 692, 855, 855, 858, 884], "highest_longitudinal_frequency_at_gamma_cm-1": 971, "frequencies_at_zone_boundary_cm-1": {"q = (1/2, 0, 1/2)": [128, 138, 158, 165, 172, 192, 219, 221, 252, 348, 368, 399, 475, 510, 546, 591, 624, 660, 677, 718, 858, 881, 895, 929], "q = (1/2, 1/2, 0)": [131, 133, 135, 151, 152, 174, 213, 220, 269, 367, 397, 419, 480, 500, 513, 566, 605, 639, 699, 725, 868, 880, 894, 903], "q = (0, 0, 1)": [142, 142, 152, 152, 160, 169, 217, 217, 246, 368, 382, 382, 490, 490, 566, 622, 642, 660, 660, 691, 858, 858, 896, 964]}, "dispersion_cm-1": {"(ζ, 0, 0)": {"ζ = 0": [0, 0, 0, 175, 175, 183, 196, 235, 237, 354, 393, 400, 501, 503, 584, 607, 617, 651, 692, 708, 855, 858, 884, 960], "ζ = 1/4*": [81, 90, 130, 164, 169, 188, 200, 230, 233, 352, 389, 400, 486, 506, 571, 602, 614, 655, 685, 717, 854, 871, 885, 949], "ζ = 1/2": [126, 145, 148, 161, 191, 205, 207, 217, 240, 347, 371, 400, 475, 514, 546, 590, 624, 658, 676, 720, 856, 885, 898, 925], "ζ = 3/4*": [132, 144, 156, 168, 170, 181, 212, 214, 259, 362, 374, 387, 482, 504, 552, 603, 627, 662, 670, 709, 856, 879, 894, 942], "ζ = 1": [142, 142, 152, 152, 160, 169, 217, 217, 246, 368, 382, 382, 490, 490, 566, 622, 642, 660, 660, 691, 858, 858, 896, 964]}, "(ζ, ζ, 0)": {"ζ = 0": [0, 0, 0, 175, 175, 183, 196, 235, 237, 354, 393, 400, 501, 503, 584, 607, 617, 651, 692, 708, 855, 858, 884, 960], "ζ = 1/8*": [49, 68, 102, 167, 173, 186, 197, 227, 240, 360, 383, 400, 497, 501, 578, 608, 613, 648, 695, 712, 856, 858, 885, 957], "ζ = 1/4": [93, 122, 152, 160, 183, 188, 200, 206, 248, 363, 374, 407, 487, 497, 558, 596, 612, 644, 698, 719, 857, 865, 886, 944], "ζ = 3/8*": [126, 137, 138, 157, 163, 180, 200, 227, 257, 362, 390, 416, 481, 496, 530, 577, 608, 641, 699, 724, 863, 874, 889, 922], "ζ = 1/2": [131, 133, 135, 151, 152, 174, 213, 220, 269, 367, 397, 419, 480, 500, 513, 566, 605, 639, 699, 725, 868, 880, 894, 903]}, "(0, 0, ζ)": {"ζ = 0": [0, 0, 0, 175, 175, 183, 198, 235, 235, 354, 354, 447, 501, 501, 584, 617, 650, 651, 651, 693, 855, 855, 884, 971], "ζ = 1/4*": [51, 51, 69, 172, 172, 182, 197, 233, 233, 358, 358, 438, 499, 499, 582, 618, 649, 653, 653, 692, 855, 855, 886, 970], "ζ = 1/2": [95, 95, 127, 166, 166, 178, 202, 228, 228, 368, 368, 416, 496, 496, 576, 620, 646, 656, 656, 692, 857, 857, 890, 967], "ζ = 3/4*": [127, 127, 156, 158, 158, 172, 221, 221, 226, 378, 378, 386, 492, 492, 569, 621, 643, 659, 659, 691, 858, 858, 894, 965], "ζ = 1": [142, 142, 152, 152, 160, 169, 217, 217, 246, 368, 382, 382, 490, 490, 566, 622, 642, 660, 660, 691, 858, 858, 896, 964]}}, "density_of_states": {"bin_width_cm-1": 50, "percent_of_modes": [0, 1, 9, 15, 10, 2, 0, 9, 3, 6, 5, 5, 7, 6, 4, 0, 0, 12, 4, 1]}, "mean_frequency_cm-1": 462, "mean_frequency_by_element_cm-1": {"Zn": 190, "Ga": 245, "P": 561, "N": 627}, "debye_temperature_of_the_mean_frequency_K": 886, "widest_gap_cm-1": 129, "branch_groups": [{"branches": 9, "range_cm-1": [0, 275], "kinetic_energy_percent": {"Zn": 62, "Ga": 28}}, {"branches": 3, "range_cm-1": [346, 447], "kinetic_energy_percent": {"N": 44, "P": 37, "Zn": 10}}, {"branches": 8, "range_cm-1": [474, 725], "kinetic_energy_percent": {"N": 87}}, {"branches": 4, "range_cm-1": [854, 971], "kinetic_energy_percent": {"N": 77, "P": 22}}], "zero_point_energy_meV_per_atom": 85.9, "vibrational_free_energy_meV_per_atom": {"50 K": 86, "100 K": 85, "200 K": 78, "298 K": 65, "600 K": -6, "1000 K": -153}, "vibrational_entropy_J_per_K_mol_atoms": {"50 K": 0.6, "100 K": 3.3, "200 K": 9.6, "298 K": 15.4, "600 K": 29.1, "1000 K": 40.9}, "isochoric_heat_capacity_J_per_K_mol_atoms": {"50 K": 1.9, "100 K": 6.2, "200 K": 12.4, "298 K": 16.6, "600 K": 22.0, "1000 K": 23.8}, "isochoric_specific_heat_at_298_K_J_per_g_K": 0.461, "mean_on_site_force_constant_N_per_m": {"Zn": 167, "Ga": 314, "P": 689, "N": 358}, "rms_displacement_along_one_axis_at_298_K_Å": {"Zn": 0.069, "Ga": 0.058, "P": 0.051, "N": 0.062}, "rms_displacement_along_one_axis_at_0_K_Å": {"Zn": 0.039, "Ga": 0.035, "P": 0.036, "N": 0.048}, "rms_displacement_by_axis_at_298_K_Å": {"Zn": {"c": 0.072, "perpendicular to c": 0.067}, "Ga": {"c": 0.058, "perpendicular to c": 0.058}, "P": {"c": 0.052, "perpendicular to c": 0.051}, "N": {"c": 0.063, "perpendicular to c": 0.061}}}, "structure": {"cell": {"a": 4.471, "c": 8.479}, "sites": [["Zn", "2a", 0, 0, 0], ["Zn", "2c", 0, 0.5, 0.25], ["Ga", "2b", 0, 0, 0.5], ["P", "2d", 0, 0.5, 0.75], ["N", "8g", 0.2047, 0.7216, 0.6363]], "relaxed_in": "r²SCAN", "starting_structure": "a calculated one from the Alexandria database"}, "ground_state": {"method": "r²SCAN", "program": "dft", "energy_above_hull_meV_per_atom": 12, "magnetic_order": "none"}, "notes_on_the_results": {"notes": ["The zone's boundary is listed only where a wave doubles the cell. The softest mode there has 68% of its kinetic energy on Zn and 22% on Ga. Zn moves furthest.", "The remaining notes are on the crystal's structure and ground state.", "The crystal lies 12 meV per atom above another structure of this formula, one from our own calculations in space group Pc."]}, "run_times": {"this_property": ["r²SCAN single point, 15 runs (8 atoms, 256 k-points): 11 to 21 s each on 4 vCPUs (AMD EPYC), summing to 4.3 min.", "r²SCAN single point, 117 runs: from 7 s (16 atoms, 128 k-points) to 25 s (32 atoms, 64 k-points) on 16 vCPUs (AMD EPYC), summing to 29 min.", "r²SCAN DFPT permittivity and Born charges with their ground state (8 atoms, 5×5×5 k-mesh, further k-points of its own for the field's response): 16 s on 4 vCPUs (AMD EPYC).", "phonopy, phonon spectrum and thermal properties from given force constants (8 atoms): 4 s on 4 vCPUs (AMD EPYC).", "phonopy, phonon density of states from given force constants (8 atoms): 3 s on 4 vCPUs (AMD EPYC).", "phonopy, phonon dispersion from given force constants (8 atoms): 2 s on 4 vCPUs (AMD EPYC).", "Together these used 8.1 vCPU-hours."]}}